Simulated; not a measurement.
{"material": "amorphous Ge₂₇Si₂₄Se₂₆Te₂₃", "nominal_atomic_percent": {"Ge": 27.0, "Se": 26.0, "Si": 24.0, "Te": 23.0}, "how_its_cells_were_made": "A learned potential (a NEP) cooled 6 melts of about 100 atoms (starting temperature 1200 K) at 0.7 K/ps, under 0.3 GPa, and another, PET-MAD, annealed them. VASP, in r²SCAN+rVV10 without spin, then relaxed each glass's atoms and volume at 0 K. The melts were cooled under a load, which was chosen to bring six trial glasses near their measured densities. So fast a quench leaves more disorder than a real glass has, and the composition may really crystallise or unmix.", "cell": "Number 5 of 6. One cell's values scatter about the glass's.", "atoms_in_the_cell": {"Ge": 27, "Se": 26, "Si": 24, "Te": 23}, "structure": {"method": "A learned potential's quench, last relaxed in r²SCAN+rVV10 by our DFT code.", "cubic_cell_side_angstrom": 14.278, "positions_angstrom": {"Ge": [[0.7, 1.8, 13.87], [10.77, 13.31, 8.29], [7.23, 0.32, 7.67], [5.08, 5.97, 6.29], [2.65, 5.14, 3.24], [12.98, 3.62, 10.73], [4.04, 4.87, 8.3], [2.22, 8.53, 0.57], [3.96, 6.49, 10.18], [2.9, 14.06, 6.4], [4.77, 10.7, 11.24], [10.75, 1.44, 12.25], [12.85, 9.33, 1.86], [2.03, 12.54, 3.07], [0.78, 13.69, 4.96], [13.74, 11.03, 12.45], [13.24, 1.61, 12.1], [12.67, 3.92, 6.7], [1.84, 6.24, 11.54], [4.32, 11.53, 2.49], [2.24, 1.34, 8.44], [9.43, 8.44, 0.69], [12.21, 2.52, 8.66], [12.85, 9.06, 13.7], [0.77, 8.02, 12.85], [14.04, 0.76, 1.61], [14.09, 14.23, 10.54]], "Se": [[8.56, 1.95, 6.32], [4.88, 8.65, 9.36], [0.53, 1.7, 3.72], [13.89, 11.31, 8.53], [12.69, 8.16, 10.21], [5.82, 4.03, 5.11], [11.78, 0.16, 5.34], [0.69, 4.1, 0.26], [1.24, 8.04, 8.03], [10.62, 8.95, 12.94], [8.09, 5.25, 7.99], [1.48, 9.93, 11.43], [4.43, 14.12, 12.95], [0.81, 3.99, 6.35], [3.62, 3.32, 12.18], [6.15, 13.25, 1.96], [8.04, 6.56, 0.11], [4.0, 2.02, 1.4], [11.74, 3.84, 4.55], [11.79, 1.51, 1.77], [11.1, 5.04, 11.32], [2.21, 0.02, 10.52], [6.19, 9.31, 12.73], [0.37, 12.88, 13.57], [5.88, 5.94, 11.48], [8.33, 6.6, 4.52]], "Si": [[9.47, 4.8, 0.51], [12.38, 1.73, 3.99], [0.19, 9.38, 9.52], [1.85, 3.81, 8.38], [7.67, 1.61, 14.24], [8.69, 12.72, 7.08], [13.75, 6.69, 8.76], [9.57, 8.51, 4.34], [0.11, 12.67, 1.61], [2.49, 4.9, 13.38], [5.41, 11.54, 6.44], [8.17, 10.35, 3.79], [0.78, 8.69, 2.53], [0.51, 4.97, 9.98], [7.2, 11.11, 7.87], [8.12, 8.91, 7.66], [10.98, 7.93, 2.45], [7.06, 3.49, 6.94], [3.11, 1.59, 13.6], [5.6, 0.57, 0.53], [6.55, 8.04, 10.93], [12.92, 12.12, 10.48], [7.3, 6.93, 6.6], [9.91, 3.66, 12.73]], "Te": [[5.5, 13.95, 5.55], [8.32, 3.06, 1.96], [0.25, 6.38, 3.27], [11.89, 6.3, 7.18], [3.35, 10.78, 0.07], [7.5, 3.04, 12.17], [9.92, 1.48, 9.53], [8.86, 8.18, 9.96], [6.85, 12.12, 10.12], [9.32, 14.03, 13.61], [13.85, 0.59, 8.01], [5.43, 2.64, 8.77], [11.64, 5.64, 1.53], [10.46, 11.92, 10.55], [7.95, 10.51, 1.26], [3.1, 11.62, 7.47], [9.01, 12.62, 4.52], [10.41, 9.39, 6.59], [1.57, 10.22, 4.34], [3.77, 6.32, 0.85], [12.12, 11.79, 2.27], [3.27, 7.1, 4.93], [5.9, 9.62, 4.79]]}}, "density": {"method": "The volume that VASP's r²SCAN+rVV10 gave after the learned potential's quench.", "known_error": "It was about 4% under the measured density in 32 chalcogenide glasses and films.", "g_per_cm3": 4.35}, "thermal_conductivity": {"method": "Calculated by the harmonic theory of Allen and Feldman, in r²SCAN+rVV10 without spin, by our plane-wave PAW DFT code. That relaxed the cell's atoms again at its volume, to 0.003 eV/Å, and found its force constants by perturbation theory, at 300 eV and Γ. They were interpolated to 4×4×4 wavevectors, with the long-ranged forces of the Born charges. A mode's diffusivity sums its couplings to the others by the heat flux, and we gave that sum's delta function a Gaussian's standard deviation of 0.45 meV, which is four spacings of the lower half of the modes. The modes have Bose–Einstein statistics, and the structure is frozen at every temperature. Anharmonicity, the long free paths of sound waves, any electrons' heat and a film's interfaces are left out.", "known_error": "It usually reads low, and it failed its check on changes. For about 35 chalcogenide glasses and films at room temperature, it gave a median of about 0.75 of the measured value, and 0.6 to 1.15 for eight in ten. Most bulk selenides read about 0.7, as did Ge₂Sb₂Te₅, the best-measured film, while one laboratory's films and two Te-rich glasses mostly read high. It followed the changes among bulk Ge–Ga–Se glasses, but among like tellurides it did worse than assuming none. Other temperatures are unchecked, and many such glasses soften or crystallise below 600 K.", "at_300_k_w_per_m_k": 0.158, "along_x_y_and_z_at_300_k_w_per_m_k": [0.147, 0.186, 0.141], "by_temperature_w_per_m_k": {"100 K": 0.141, "150 K": 0.15, "200 K": 0.155, "250 K": 0.157, "300 K": 0.158, "400 K": 0.16, "500 K": 0.16, "600 K": 0.161}}, "dielectric_response": {"method": "Perturbation theory in r²SCAN+rVV10 by our DFT code, on one shifted k-point, with the ions' part from the harmonic modes at Γ. One soft mode can dominate that part in a cell.", "known_error": "These weren't checked against measurements, and defect levels in a quenched cell's gap can inflate them. In 99 chalcogenide cells the electronic constant was a median 6% above that of a method in VASP, and the static one 9%. In this cell, the program warned that the k-points may be too few for this response.", "electronic_dielectric_constant": 10.7, "static_dielectric_constant": 14.8, "mean_born_charges_e": {"Ge": 1.16, "Se": -1.67, "Si": 1.53, "Te": -1.07}}, "run_times": ["r²SCAN+rVV10 relaxation, perturbation theory with a field and Allen–Feldman sums in our DFT code (100 atoms): 893 s on 16 vCPUs (AMD EPYC)."]}